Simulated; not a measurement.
{"material": "Ti₂AlC on SiGe(110)", "family": "metallic compounds on silicon and germanium", "design": {"semiconductor": "SiGe", "face": "(110)", "contact": "Ti2AlC"}, "name": "Ti₂AlC on SiGe(110)", "semiconductor": "SiGe", "semiconductor_face": "(110)", "contact": "Ti2AlC", "contact_structure": "MAX phase", "contact_space_group": "P6_3/mmc", "spin": "none, so any magnetic order is left out", "terminating_element": null, "segregated_element": null, "method": "Periodic cells of alternating semiconductor and contact, each with two interfaces and its own orientation of the contact, which takes the strain. The learned potential PET-MAD chose each cell's endings and arrangement. Our DFT code then relaxed all but the semiconductor's middle in r²SCAN (PAW, 480 eV). A barrier joins r²SCAN's Fermi level to the bulk's HSE06 band edges through the electrostatic potential in that middle, with spin–orbit coupling in the valence edge. It and the interface energy are means of the cell's two interfaces. The interface energy is against the bulk semiconductor and the strained contact, whose strain energy is the learned potential's, at the chemical potentials given, which are in the middle of any range that is left free, and against the pure element for any added atoms. That with no reservoir has each cell at the potentials that favour it least, of those that the two crystals allow. A relaxation has settled once its forces are under 0.12 eV/Å and the next step promises under 0.03 eV, or once they are under 0.35 eV/Å and two steps have gained under 0.03 eV.", "check_against_measurements": {"summary": "This method failed its comparison with measurements on such contacts. Against published barriers of 12 compound contacts on Si and Ge, half of them sputtered nitrides and most with one reading, it was 0.30 eV off (root mean square). The difference between two contacts was 0.36 eV off, which is worse than the 0.26 eV of predicting none, and had the right sign in only 7 of 18 pairs that differ by 0.2 eV or more. Three of the nitrides, including the worst miss, had an amorphous layer at the interface, which the calculation lacks, but it fails without them too. SiGe and interface energies are unchecked. So these values are this method's, and aren't known to be a real contact's.", "properties": {}}, "notes": ["every interface is clean and at 0 K; the search lets the outer 3 to 4 Å of each crystal mix, which for a reactive metal can take up most or all of the contact, as that may be only 11 Å thick", "the search is short and can miss the lowest arrangement, and the barriers have no image lowering or band bending", "the k-mesh is shifted to leave out the zone's centre, so states at a band's very edge aren't sampled; a negative barrier means that the Fermi level lies in the band, and its size is rough", "VASP supplied the band edges' small steps from the k-mesh to the true extrema, and the spin–orbit shift", "SiGe is an ordered crystal, which stands for the alloy with equal parts"], "caution": "Some of these results are doubtful; see the notes after them.", "electron_barrier_eV": 0.43, "hole_barrier_eV": 0.61, "hse06_band_gap_eV": 1.03, "interface_energy_J_per_m2": -0.19, "interface_energy_with_no_reservoir_J_per_m2": 1.15, "values_are": "means over the cells", "cells_without_a_result": 0, "barrier_standard_error_eV": 0.08, "barrier_standard_error_is": "from the 0.14 eV by which such a contact's cells usually scatter", "chemical_potentials_against_the_elements_eV": {"Si": 0.01, "Ge": 0.01, "Ti": -0.55, "Al": -1.11, "C": -1.11}, "cells": [{"contact_face": "(0001)", "contact_strains_percent": [4.8, 2.7], "area_angstrom2": 87.0, "formula": "C40Al30Ge52Si52Ti82", "electron_barrier_eV": 0.39, "hole_barrier_eV": 0.65, "interface_energy_J_per_m2": -0.15, "k_mesh": [6, 2, 1], "largest_force_eV_per_angstrom": 0.106, "relaxation_settled": true, "thickest_mixed_layer_angstrom": 0.4, "contact_atoms": 152, "contact_atoms_over_3.6_angstrom_from_the_semiconductors": 114, "structure_from_the_learned_potential": {"lattice_angstrom": [[0.0, 5.545, 0.0], [-15.682, 0.0, 0.0], [3.144, -2.798, 50.433]], "species": ["Ti", "Ti", "Ti", "Ti", "Ti", "Ti", "Ti", "Ti", "Ti", "Ti", "C", "C", "C", "C", "C", "C", "C", "C", "C", "C", "Ti", "Ti", "Ti", "Ti", "Ti", "Ti", "Ti", "Ti", "Ti", "Ti", "Ge", "Si", "Ge", "Si", "Si", "Si", "Ge", "Ge", "Ti", "Ge", "Si", "Si", "Ge", "Ge", "Si", "Si", "Ge", "Si", "Si", "Ge", "Si", "Ge", "Si", "Ge", "Ge", "Si", "Si", "Si", "Si", "Ge", "Ge", "Ge", "Ge", "Si", "Si", "Si", "Si", "Ge", "Ge", "Ge", "Ge", "Si", "Si", "Si", "Si", "Ge", "Ge", "Ge", "Ge", "Si", "Si", "Si", "Si", "Ge", "Ge", "Ge", "Ge", "Si", "Si", "Si", "Si", "Ge", "Ge", "Ge", "Ge", "Si", "Si", "Si", "Si", "Ge", "Ge", "Ge", "Ge", "Si", "Si", "Si", "Si", "Ge", "Ge", "Ge", "Ge", "Ge", "Ge", "Si", "Ge", "Si", "Ge", "Si", "Si", "Ge", "Si", "Si", "Ge", "Ge", "Si", "Si", "Ge", "Ti", "Ge", "Ge", "Si", "Si", "Si", "Ge", "Si", "Ge", "Ti", "Ti", "Ti", "Ti", "Ti", "Ti", "Ti", "Ti", "Ti", "Ti", "C", "C", "C", "C", "C", "C", "C", "C", "C", "C", "Ti", "Ti", "Ti", "Ti", "Ti", "Ti", "Ti", "Ti", "Ti", "Ti", "Al", "Al", "Al", "Al", "Al", "Al", "Al", "Al", "Al", "Al", "Ti", "Ti", "Ti", "Ti", "Ti", "Ti", "Ti", "Ti", "Ti", "Ti", "C", "C", "C", "C", "C", "C", "C", "C", "C", "C", "Ti", "Ti", "Ti", "Ti", "Ti", "Ti", "Ti", "Ti", "Ti", "Ti", "Al", "Al", "Al", "Al", "Al", "Al", "Al", "Al", "Al", "Al", "Ti", "Ti", "Ti", "Ti", "Ti", "Ti", "Ti", "Ti", "Ti", "Ti", "C", "C", "C", "C", "C", "C", "C", "C", "C", "C", "Ti", "Ti", "Ti", "Ti", "Ti", "Ti", "Ti", "Ti", "Ti", "Ti", "Al", "Al", "Al", "Al", "Al", "Al", "Al", "Al", "Al", "Al"], "cartesian_positions_angstrom": [[-3.14, 2.463, -16.288], [-14.118, 5.256, -16.288], [-12.539, 2.456, -16.286], [-10.964, 5.234, -16.276], [-15.678, 2.484, -16.275], [-1.562, 5.258, -16.269], [-4.721, 5.226, -16.253], [-9.396, 2.428, -16.244], [-6.287, 2.428, -16.236], [-7.839, 5.209, -16.2], [-12.545, 4.332, -15.202], [-3.143, 4.325, -15.186], [-14.116, 1.563, -15.192], [-1.542, 1.582, -15.185], [0.001, 4.316, -15.178], [-4.7, 1.506, -15.149], [-10.986, 1.5, -15.124], [-9.413, 4.302, -15.112], [-6.275, 4.293, -15.095], [-7.843, 1.48, -15.069], [-10.995, 3.368, -14.102], [-4.686, 3.332, -14.053], [-14.078, 3.435, -14.046], [-3.075, 0.679, -14.033], [-12.58, 0.609, -14.031], [-1.623, 3.448, -14.01], [-15.647, 0.619, -13.995], [-7.851, 3.307, -13.975], [-9.447, 0.608, -13.952], [-6.221, 0.604, -13.93], [-3.864, 4.742, -12.056], [-6.217, 2.594, -12.029], [-11.542, 4.631, -12.019], [-1.18, 1.913, -11.995], [-14.411, 1.964, -11.967], [-9.689, 2.853, -11.93], [-15.622, 4.186, -11.921], [-7.831, 4.597, -11.812], [-3.783, 1.972, -11.627], [-9.787, 1.536, -9.869], [-11.709, 5.596, -9.871], [-3.944, 5.543, -9.819], [-5.9, 1.53, -9.805], [-13.776, 1.234, -9.794], [-15.661, 5.281, -9.773], [-7.839, 0.128, -9.754], [-1.863, 1.242, -9.73], [-13.696, 2.71, -7.888], [-1.95, 2.721, -7.844], [-11.757, 4.168, -7.908], [-9.795, 2.818, -7.851], [-7.855, 4.227, -7.825], [-5.902, 2.844, -7.82], [-3.906, 4.15, -7.84], [-15.663, 4.041, -7.775], [-11.757, -0.02, -5.906], [-7.849, 0.035, -5.859], [-3.922, 0.006, -5.882], [0.014, -0.013, -5.887], [-13.699, 1.374, -5.888], [-9.812, 1.404, -5.896], [-5.88, 1.405, -5.888], [-1.959, 1.366, -5.868], [-9.802, 2.772, -3.921], [-5.881, 2.772, -3.921], [-1.96, 2.772, -3.921], [-13.722, 2.772, -3.921], [-11.762, 4.158, -3.921], [-7.841, 4.158, -3.921], [-3.921, 4.158, -3.921], [0.0, 4.158, -3.921], [-7.841, 0.0, -1.96], [-3.921, 0.0, -1.96], [0.0, 0.0, -1.96], [-11.762, 0.0, -1.96], [-9.802, 1.386, -1.96], [-5.881, 1.386, -1.96], [-1.96, 1.386, -1.96], [-13.722, 1.386, -1.96], [-5.881, 2.772, 0.0], [-1.96, 2.772, 0.0], [-13.722, 2.772, 0.0], [-9.802, 2.772, 0.0], [-7.841, 4.158, 0.0], [-3.921, 4.158, 0.0], [0.0, 4.158, 0.0], [-11.762, 4.158, 0.0], [-3.921, 0.0, 1.96], [0.0, 0.0, 1.96], [-11.762, 0.0, 1.96], [-7.841, 0.0, 1.96], [-5.881, 1.386, 1.96], [-1.96, 1.386, 1.96], [-13.722, 1.386, 1.96], [-9.802, 1.386, 1.96], [-1.96, 2.772, 3.921], [-13.722, 2.772, 3.921], [-9.802, 2.772, 3.921], [-5.881, 2.772, 3.921], [-3.921, 4.158, 3.921], [0.0, 4.158, 3.921], [-11.762, 4.158, 3.921], [-7.841, 4.158, 3.921], [0.007, 0.033, 5.859], [-11.766, -0.022, 5.907], [-7.855, -0.016, 5.889], [-3.919, 0.003, 5.883], [-1.959, 1.404, 5.888], [-13.709, 1.401, 5.895], [-9.822, 1.371, 5.887], [-5.878, 1.364, 5.868], [-7.856, 4.032, 7.775], [-3.931, 4.144, 7.84], [-1.937, 2.84, 7.822], [-15.666, 4.223, 7.824], [-13.729, 2.815, 7.848], [-11.765, 4.162, 7.907], [-5.888, 2.713, 7.847], [-9.827, 2.706, 7.887], [-5.97, 1.226, 9.731], [-15.678, 0.122, 9.754], [-7.861, 5.272, 9.772], [-9.746, 1.224, 9.789], [-1.93, 1.524, 9.806], [-3.887, 5.532, 9.823], [-11.814, 5.589, 9.871], [-13.73, 1.53, 9.862], [-4.052, 1.96, 11.632], [-15.667, 4.59, 11.812], [-7.895, 4.175, 11.919], [-13.824, 2.84, 11.927], [-9.108, 1.94, 11.967], [-6.659, 1.903, 11.994], [-11.972, 4.628, 12.022], [-1.612, 2.589, 12.021], [-3.963, 4.726, 12.061], [-1.604, 0.584, 13.924], [-14.058, 0.59, 13.945], [-15.656, 3.288, 13.971], [-7.86, 0.604, 13.995], [-6.2, 3.431, 14.005], [-10.924, 0.594, 14.026], [-9.425, 3.416, 14.043], [-4.748, 0.658, 14.036], [-3.136, 3.311, 14.05], [-12.509, 3.348, 14.096], [-15.662, 1.461, 15.065], [-1.548, 4.273, 15.092], [-14.092, 4.281, 15.107], [-12.518, 1.481, 15.12], [-3.123, 1.486, 15.148], [-7.823, 4.298, 15.177], [-6.28, 1.563, 15.184], [-9.388, 1.545, 15.19], [-4.68, 4.306, 15.185], [-10.959, 4.315, 15.197], [-15.665, 5.191, 16.193], [-1.535, 2.407, 16.232], [-14.109, 2.409, 16.239], [-3.1, 5.206, 16.249], [-6.261, 5.238, 16.267], [-7.825, 2.466, 16.274], [-12.541, 5.214, 16.268], [-10.966, 2.439, 16.281], [-9.387, 5.237, 16.284], [-4.683, 2.446, 16.284], [-7.82, 0.608, 18.511], [-6.256, 3.393, 18.508], [-10.974, 0.604, 18.508], [-9.402, 3.384, 18.513], [-14.123, 0.593, 18.484], [-12.557, 3.358, 18.5], [-1.529, 0.589, 18.483], [-15.666, 3.36, 18.479], [-4.679, 0.594, 18.504], [-3.091, 3.366, 18.496], [-7.828, 2.443, 20.735], [-6.258, 5.214, 20.735], [-10.967, 2.44, 20.733], [-9.397, 5.214, 20.735], [-14.104, 2.434, 20.73], [-12.537, 5.208, 20.729], [-1.551, 2.434, 20.729], [-15.669, 5.204, 20.734], [-4.688, 2.439, 20.729], [-3.119, 5.208, 20.729], [-9.397, 1.517, 21.859], [-7.828, 4.29, 21.86], [-12.535, 1.513, 21.856], [-10.967, 4.288, 21.857], [-15.669, 1.51, 21.856], [-14.102, 4.283, 21.856], [-3.121, 1.513, 21.854], [-1.554, 4.283, 21.855], [-6.258, 1.517, 21.858], [-4.688, 4.287, 21.856], [-7.827, 0.592, 22.981], [-6.257, 3.363, 22.98], [-10.967, 0.59, 22.98], [-9.398, 3.364, 22.981], [-14.102, 0.587, 22.979], [-12.535, 3.361, 22.979], [-1.555, 0.587, 22.978], [-15.67, 3.358, 22.979], [-4.689, 0.59, 22.978], [-3.121, 3.36, 22.978], [-7.827, 2.433, 25.217], [-6.258, 5.204, 25.217], [-10.965, 2.434, 25.216], [-9.396, 5.206, 25.217], [-14.103, 2.432, 25.216], [-12.534, 5.205, 25.216], [-1.556, 2.43, 25.217], [-15.672, 5.203, 25.217], [-4.69, 2.431, 25.216], [-3.123, 5.202, 25.216], [-7.824, 0.586, 27.45], [-6.257, 3.357, 27.45], [-10.962, 0.59, 27.448], [-9.393, 3.36, 27.449], [-14.102, 0.589, 27.449], [-12.532, 3.362, 27.448], [-1.555, 0.585, 27.452], [-15.67, 3.36, 27.451], [-4.689, 0.583, 27.45], [-3.122, 3.357, 27.451], [-9.392, 1.512, 28.572], [-7.824, 4.281, 28.574], [-12.532, 1.514, 28.569], [-10.962, 4.286, 28.57], [-15.671, 1.511, 28.574], [-14.102, 4.286, 28.572], [-3.123, 1.507, 28.574], [-1.556, 4.281, 28.576], [-6.257, 1.507, 28.574], [-4.69, 4.278, 28.573], [-7.823, 2.432, 29.699], [-6.255, 5.202, 29.697], [-10.963, 2.438, 29.693], [-9.392, 5.208, 29.695], [-14.101, 2.438, 29.693], [-12.532, 5.211, 29.693], [-1.558, 2.432, 29.699], [-15.671, 5.208, 29.7], [-4.69, 2.428, 29.694], [-3.126, 5.202, 29.699], [-7.804, 0.58, 31.932], [-6.237, 3.36, 31.948], [-10.958, 0.606, 31.92], [-9.387, 3.37, 31.924], [-14.104, 0.615, 31.926], [-12.542, 3.375, 31.923], [-1.586, 0.588, 31.938], [-15.681, 3.36, 31.93], [-4.693, 0.583, 31.954], [-3.147, 3.355, 31.951]]}, "structure_relaxed_in_r2scan": {"lattice_angstrom": [[0.0, 5.545, 0.0], [-15.682, 0.0, 0.0], [3.159, -2.787, 50.438]], "species": ["Ti", "Ti", "Ti", "Ti", "Ti", "Ti", "Ti", "Ti", "Ti", "Ti", "C", "C", "C", "C", "C", "C", "C", "C", "C", "C", "Ti", "Ti", "Ti", "Ti", "Ti", "Ti", "Ti", "Ti", "Ti", "Ti", "Ge", "Si", "Ge", "Si", "Si", "Si", "Ge", "Ge", "Ti", "Ge", "Si", "Si", "Ge", "Ge", "Si", "Si", "Ge", "Si", "Si", "Ge", "Si", "Ge", "Si", "Ge", "Ge", "Si", "Si", "Si", "Si", "Ge", "Ge", "Ge", "Ge", "Si", "Si", "Si", "Si", "Ge", "Ge", "Ge", "Ge", "Si", "Si", "Si", "Si", "Ge", "Ge", "Ge", "Ge", "Si", "Si", "Si", "Si", "Ge", "Ge", "Ge", "Ge", "Si", "Si", "Si", "Si", "Ge", "Ge", "Ge", "Ge", "Si", "Si", "Si", "Si", "Ge", "Ge", "Ge", "Ge", "Si", "Si", "Si", "Si", "Ge", "Ge", "Ge", "Ge", "Ge", "Ge", "Si", "Ge", "Si", "Ge", "Si", "Si", "Ge", "Si", "Si", "Ge", "Ge", "Si", "Si", "Ge", "Ti", "Ge", "Ge", "Si", "Si", "Si", "Ge", "Si", "Ge", "Ti", "Ti", "Ti", "Ti", "Ti", "Ti", "Ti", "Ti", "Ti", "Ti", "C", "C", "C", "C", "C", "C", "C", "C", "C", "C", "Ti", "Ti", "Ti", "Ti", "Ti", "Ti", "Ti", "Ti", "Ti", "Ti", "Al", "Al", "Al", "Al", "Al", "Al", "Al", "Al", "Al", "Al", "Ti", "Ti", "Ti", "Ti", "Ti", "Ti", "Ti", "Ti", "Ti", "Ti", "C", "C", "C", "C", "C", "C", "C", "C", "C", "C", "Ti", "Ti", "Ti", "Ti", "Ti", "Ti", "Ti", "Ti", "Ti", "Ti", "Al", "Al", "Al", "Al", "Al", "Al", "Al", "Al", "Al", "Al", "Ti", "Ti", "Ti", "Ti", "Ti", "Ti", "Ti", "Ti", "Ti", "Ti", "C", "C", "C", "C", "C", "C", "C", "C", "C", "C", "Ti", "Ti", "Ti", "Ti", "Ti", "Ti", "Ti", "Ti", "Ti", "Ti", "Al", "Al", "Al", "Al", "Al", "Al", "Al", "Al", "Al", "Al"], "cartesian_positions_angstrom": [[-3.144, 2.454, -16.28], [-14.124, 5.254, -16.288], [-12.551, 2.439, -16.274], [-10.967, 5.221, -16.261], [-15.688, 2.48, -16.28], [-1.577, 5.252, -16.265], [-4.741, 5.206, -16.237], [-9.408, 2.404, -16.234], [-6.306, 2.41, -16.228], [-7.85, 5.188, -16.199], [-12.561, 4.326, -15.196], [-3.151, 4.305, -15.173], [-14.131, 1.555, -15.182], [-1.548, 1.571, -15.187], [-0.007, 4.32, -15.182], [-4.715, 1.5, -15.151], [-11.001, 1.482, -15.105], [-9.425, 4.274, -15.102], [-6.284, 4.264, -15.084], [-7.859, 1.458, -15.075], [-11.015, 3.344, -14.097], [-4.68, 3.326, -14.02], [-14.102, 3.425, -14.06], [-3.105, 0.671, -14.033], [-12.59, 0.589, -14.037], [-1.609, 3.423, -14.028], [-15.666, 0.628, -14.025], [-7.866, 3.285, -13.995], [-9.453, 0.589, -13.956], [-6.268, 0.593, -13.936], [-3.834, 4.75, -12.025], [-6.254, 2.527, -12.056], [-11.548, 4.61, -12.011], [-1.148, 1.94, -11.99], [-14.412, 2.0, -11.94], [-9.671, 2.874, -11.917], [-15.633, 4.224, -11.926], [-7.802, 4.568, -11.816], [-3.802, 1.974, -11.627], [-9.767, 1.525, -9.874], [-11.689, 5.589, -9.859], [-3.94, 5.528, -9.805], [-5.902, 1.533, -9.818], [-13.753, 1.252, -9.773], [-15.658, 5.334, -9.756], [-7.821, 0.105, -9.746], [-1.867, 1.278, -9.724], [-13.69, 2.73, -7.871], [-1.952, 2.743, -7.828], [-11.744, 4.175, -7.894], [-9.788, 2.809, -7.848], [-7.855, 4.224, -7.815], [-5.902, 2.843, -7.823], [-3.911, 4.163, -7.82], [-15.663, 4.063, -7.776], [-11.755, -0.013, -5.898], [-7.849, 0.033, -5.857], [-3.924, 0.014, -5.87], [0.015, -0.005, -5.884], [-13.698, 1.379, -5.886], [-9.81, 1.405, -5.892], [-5.884, 1.406, -5.888], [-1.962, 1.37, -5.868], [-9.802, 2.772, -3.921], [-5.881, 2.772, -3.921], [-1.96, 2.772, -3.921], [-13.722, 2.772, -3.921], [-11.762, 4.158, -3.921], [-7.841, 4.158, -3.921], [-3.921, 4.158, -3.921], [0.0, 4.158, -3.921], [-7.841, 0.0, -1.96], [-3.921, 0.0, -1.96], [0.0, 0.0, -1.96], [-11.762, 0.0, -1.96], [-9.802, 1.386, -1.96], [-5.881, 1.386, -1.96], [-1.96, 1.386, -1.96], [-13.722, 1.386, -1.96], [-5.881, 2.772, 0.0], [-1.96, 2.772, 0.0], [-13.722, 2.772, 0.0], [-9.802, 2.772, 0.0], [-7.841, 4.158, 0.0], [-3.921, 4.158, 0.0], [0.0, 4.158, 0.0], [-11.762, 4.158, 0.0], [-3.921, 0.0, 1.96], [0.0, 0.0, 1.96], [-11.762, 0.0, 1.96], [-7.841, 0.0, 1.96], [-5.881, 1.386, 1.96], [-1.96, 1.386, 1.96], [-13.722, 1.386, 1.96], [-9.802, 1.386, 1.96], [-1.96, 2.772, 3.921], [-13.722, 2.772, 3.921], [-9.802, 2.772, 3.921], [-5.881, 2.772, 3.921], [-3.921, 4.158, 3.921], [0.0, 4.158, 3.921], [-11.762, 4.158, 3.921], [-7.841, 4.158, 3.921], [0.009, 0.03, 5.858], [-11.767, -0.015, 5.899], [-7.856, -0.008, 5.885], [-3.917, 0.011, 5.871], [-1.956, 1.403, 5.887], [-13.712, 1.402, 5.891], [-9.824, 1.377, 5.885], [-5.879, 1.367, 5.867], [-7.859, 4.057, 7.776], [-3.929, 4.156, 7.82], [-1.938, 2.837, 7.824], [-15.667, 4.219, 7.814], [-13.735, 2.804, 7.847], [-11.778, 4.17, 7.893], [-5.888, 2.736, 7.83], [-9.833, 2.725, 7.872], [-5.971, 1.268, 9.723], [-15.699, 0.097, 9.747], [-7.864, 5.324, 9.758], [-9.768, 1.244, 9.773], [-1.936, 1.525, 9.818], [-3.898, 5.518, 9.806], [-11.833, 5.582, 9.859], [-13.753, 1.519, 9.871], [-4.032, 1.961, 11.627], [-15.713, 4.56, 11.818], [-7.887, 4.211, 11.926], [-13.846, 2.864, 11.916], [-9.109, 1.986, 11.942], [-6.687, 1.926, 11.989], [-11.975, 4.604, 12.011], [-1.578, 2.512, 12.057], [-4.004, 4.736, 12.024], [-1.564, 0.577, 13.935], [-14.061, 0.572, 13.954], [-15.648, 3.27, 13.993], [-7.848, 0.613, 14.024], [-6.223, 3.409, 14.026], [-10.924, 0.574, 14.036], [-9.412, 3.41, 14.061], [-4.727, 0.657, 14.033], [-3.151, 3.311, 14.019], [-12.498, 3.328, 14.095], [-15.655, 1.442, 15.073], [-1.548, 4.249, 15.084], [-14.089, 4.258, 15.1], [-12.513, 1.466, 15.104], [-3.116, 1.485, 15.151], [-7.825, 4.305, 15.182], [-6.284, 1.556, 15.187], [-9.383, 1.54, 15.183], [-4.681, 4.29, 15.173], [-10.953, 4.31, 15.195], [-15.663, 5.173, 16.198], [-1.525, 2.395, 16.226], [-14.106, 2.389, 16.231], [-3.091, 5.191, 16.236], [-6.255, 5.237, 16.264], [-7.826, 2.465, 16.28], [-12.547, 5.205, 16.259], [-10.964, 2.423, 16.273], [-9.39, 5.239, 16.288], [-4.688, 2.44, 16.28], [-7.814, 0.623, 18.514], [-6.253, 3.399, 18.508], [-10.983, 0.607, 18.507], [-9.398, 3.386, 18.511], [-14.124, 0.588, 18.483], [-12.561, 3.359, 18.492], [-1.525, 0.582, 18.48], [-15.661, 3.369, 18.476], [-4.668, 0.592, 18.5], [-3.088, 3.371, 18.49], [-7.826, 2.437, 20.74], [-6.256, 5.208, 20.741], [-10.966, 2.434, 20.738], [-9.394, 5.208, 20.739], [-14.103, 2.427, 20.736], [-12.535, 5.202, 20.735], [-1.55, 2.426, 20.733], [-15.668, 5.197, 20.736], [-4.687, 2.432, 20.732], [-3.118, 5.201, 20.734], [-9.396, 1.514, 21.858], [-7.826, 4.287, 21.86], [-12.534, 1.509, 21.855], [-10.966, 4.285, 21.856], [-15.668, 1.505, 21.855], [-14.101, 4.278, 21.855], [-3.12, 1.509, 21.852], [-1.553, 4.278, 21.855], [-6.255, 1.514, 21.858], [-4.687, 4.283, 21.855], [-7.826, 0.593, 22.977], [-6.255, 3.363, 22.976], [-10.966, 0.59, 22.975], [-9.396, 3.364, 22.976], [-14.101, 0.586, 22.974], [-12.533, 3.36, 22.975], [-1.554, 0.586, 22.973], [-15.668, 3.357, 22.974], [-4.687, 0.59, 22.974], [-3.121, 3.359, 22.973], [-7.827, 2.42, 25.219], [-6.255, 5.19, 25.219], [-10.963, 2.419, 25.218], [-9.396, 5.192, 25.218], [-14.104, 2.418, 25.218], [-12.532, 5.192, 25.217], [-1.554, 2.414, 25.218], [-15.67, 5.187, 25.218], [-4.689, 2.415, 25.219], [-3.123, 5.187, 25.218], [-7.825, 0.587, 27.461], [-6.258, 3.358, 27.461], [-10.962, 0.591, 27.46], [-9.393, 3.362, 27.461], [-14.103, 0.59, 27.46], [-12.532, 3.364, 27.459], [-1.555, 0.586, 27.463], [-15.672, 3.361, 27.462], [-4.69, 0.585, 27.461], [-3.122, 3.357, 27.462], [-9.393, 1.512, 28.58], [-7.824, 4.281, 28.581], [-12.532, 1.514, 28.576], [-10.962, 4.285, 28.578], [-15.672, 1.51, 28.581], [-14.103, 4.285, 28.578], [-3.123, 1.505, 28.581], [-1.556, 4.28, 28.584], [-6.257, 1.505, 28.581], [-4.69, 4.277, 28.581], [-7.823, 2.429, 29.7], [-6.255, 5.198, 29.7], [-10.964, 2.435, 29.697], [-9.393, 5.206, 29.697], [-14.102, 2.435, 29.695], [-12.533, 5.209, 29.696], [-1.558, 2.428, 29.702], [-15.671, 5.204, 29.704], [-4.69, 2.425, 29.7], [-3.125, 5.198, 29.703], [-7.796, 0.586, 31.944], [-6.233, 3.359, 31.954], [-10.959, 0.613, 31.926], [-9.375, 3.379, 31.93], [-14.103, 0.626, 31.929], [-12.543, 3.395, 31.924], [-1.588, 0.598, 31.948], [-15.689, 3.363, 31.938], [-4.696, 0.596, 31.96], [-3.149, 3.354, 31.957]]}}, {"contact_face": "(0001)", "contact_strains_percent": [2.1, -4.2], "area_angstrom2": 87.0, "formula": "C44Al33Ge53Si54Ti89", "electron_barrier_eV": 0.48, "hole_barrier_eV": 0.56, "interface_energy_J_per_m2": -0.1, "rough_electron_barriers_at_the_semiconductors_upper_and_lower_faces_from_the_field_in_its_middle_eV": [0.58, 0.38], "k_mesh": [4, 2, 1], "largest_force_eV_per_angstrom": 0.107, "relaxation_settled": true, "thickest_mixed_layer_angstrom": 0.5, "contact_atoms": 166, "contact_atoms_over_3.6_angstrom_from_the_semiconductors": 128, "structure_from_the_learned_potential": {"lattice_angstrom": [[7.841, 0.0, 0.0], [0.0, 11.089, 0.0], [-3.19, -2.438, 51.251]], "species": ["Ti", "Ti", "Ti", "Ti", "Ti", "Ti", "Ti", "Ti", "Ti", "Ti", "Ti", "C", "C", "C", "C", "C", "C", "C", "C", "C", "C", "C", "Ti", "Ti", "Ti", "Ti", "Ti", "Ti", "Ti", "Ti", "Ti", "Ti", "Ti", "Si", "Si", "Ge", "Si", "Si", "Si", "Ge", "Ge", "Ge", "Ti", "Ge", "Ge", "Si", "Si", "Si", "Ge", "Ge", "Si", "Si", "Si", "Si", "Ge", "Ge", "Si", "Ge", "Ge", "Si", "Si", "Si", "Si", "Ge", "Ge", "Ge", "Ge", "Si", "Si", "Si", "Si", "Ge", "Ge", "Ge", "Ge", "Si", "Si", "Si", "Si", "Ge", "Ge", "Ge", "Ge", "Si", "Si", "Si", "Si", "Ge", "Ge", "Ge", "Ge", "Si", "Si", "Si", "Si", "Ge", "Ge", "Ge", "Ge", "Si", "Si", "Si", "Si", "Ge", "Ge", "Ge", "Ge", "Si", "Si", "Si", "Si", "Ge", "Ge", "Ge", "Ge", "Ge", "Si", "Si", "Ge", "Ge", "Ge", "Si", "Si", "Si", "Ge", "Si", "Si", "Ge", "Ge", "Ge", "Si", "Ge", "Ge", "Si", "Ge", "Ge", "Si", "Si", "Ge", "Si", "Si", "Ti", "Ti", "Ti", "Ti", "Ti", "Ti", "Ti", "Ti", "Ti", "Ti", "Ti", "C", "C", "C", "C", "C", "C", "C", "C", "C", "C", "C", "Ti", "Ti", "Ti", "Ti", "Ti", "Ti", "Ti", "Ti", "Ti", "Ti", "Ti", "Al", "Al", "Al", "Al", "Al", "Al", "Al", "Al", "Al", "Al", "Al", "Ti", "Ti", "Ti", "Ti", "Ti", "Ti", "Ti", "Ti", "Ti", "Ti", "Ti", "C", "C", "C", "C", "C", "C", "C", "C", "C", "C", "C", "Ti", "Ti", "Ti", "Ti", "Ti", "Ti", "Ti", "Ti", "Ti", "Ti", "Ti", "Al", "Al", "Al", "Al", "Al", "Al", "Al", "Al", "Al", "Al", "Al", "Ti", "Ti", "Ti", "Ti", "Ti", "Ti", "Ti", "Ti", "Ti", "Ti", "Ti", "C", "C", "C", "C", "C", "C", "C", "C", "C", "C", "C", "Ti", "Ti", "Ti", "Ti", "Ti", "Ti", "Ti", "Ti", "Ti", "Ti", "Ti", "Al", "Al", "Al", "Al", "Al", "Al", "Al", "Al", "Al", "Al", "Al"], "cartesian_positions_angstrom": [[3.956, 1.776, -16.518], [1.806, 3.811, -16.51], [1.093, 0.739, -16.482], [6.792, 2.791, -16.484], [6.099, 10.835, -16.464], [4.687, 4.83, -16.46], [3.222, 9.809, -16.444], [5.382, 7.813, -16.417], [2.534, 6.834, -16.416], [0.393, 8.821, -16.409], [7.5, 5.824, -16.416], [3.5, 3.468, -15.38], [0.627, 2.43, -15.369], [5.63, 1.442, -15.348], [2.772, 0.416, -15.346], [4.898, 9.508, -15.298], [7.779, 10.515, -15.284], [1.338, 5.484, -15.282], [6.333, 4.46, -15.264], [2.055, 8.509, -15.236], [4.217, 6.495, -15.237], [7.048, 7.492, -15.222], [2.326, 2.121, -14.243], [4.431, 0.146, -14.214], [3.03, 5.106, -14.208], [0.205, 4.074, -14.173], [6.561, 9.199, -14.136], [5.138, 3.075, -14.146], [7.296, 1.107, -14.12], [0.887, 7.162, -14.083], [3.744, 8.182, -14.061], [1.617, 10.238, -14.032], [5.862, 6.123, -14.023], [2.03, 3.801, -12.262], [1.118, 1.504, -12.121], [4.0, 9.882, -11.957], [5.801, 8.033, -11.958], [6.606, 2.548, -11.953], [2.081, 8.215, -11.916], [4.355, 4.45, -11.919], [0.026, 9.645, -11.886], [7.596, 4.849, -11.806], [3.824, 1.714, -11.772], [5.937, 1.348, -9.844], [2.091, 6.995, -9.818], [3.953, 10.974, -9.811], [4.055, 5.586, -9.833], [7.778, 10.876, -9.803], [1.894, 1.17, -9.794], [5.895, 7.08, -9.727], [0.037, 5.762, -9.692], [1.939, 2.755, -7.945], [5.889, 2.757, -7.894], [1.996, 8.314, -7.824], [3.925, 4.133, -7.916], [7.839, 4.171, -7.884], [5.869, 8.353, -7.751], [3.927, 9.72, -7.763], [0.008, 9.651, -7.773], [0.015, 0.018, -5.874], [0.008, 5.527, -5.89], [3.918, 0.06, -5.855], [3.912, 5.496, -5.912], [5.87, 6.89, -5.862], [5.9, 1.41, -5.897], [1.976, 6.911, -5.878], [1.955, 1.432, -5.915], [1.96, 2.772, -3.921], [1.96, 8.317, -3.921], [5.881, 2.772, -3.921], [5.881, 8.317, -3.921], [0.0, 9.703, -3.921], [0.0, 4.158, -3.921], [3.921, 9.703, -3.921], [3.921, 4.158, -3.921], [3.921, 5.545, -1.96], [3.921, 0.0, -1.96], [0.0, 5.545, -1.96], [0.0, 0.0, -1.96], [1.96, 1.386, -1.96], [1.96, 6.931, -1.96], [5.881, 1.386, -1.96], [5.881, 6.931, -1.96], [5.881, 8.317, 0.0], [5.881, 2.772, 0.0], [1.96, 8.317, 0.0], [1.96, 2.772, 0.0], [3.921, 4.158, 0.0], [3.921, 9.703, 0.0], [0.0, 4.158, 0.0], [0.0, 9.703, 0.0], [0.0, 0.0, 1.96], [0.0, 5.545, 1.96], [3.921, 0.0, 1.96], [3.921, 5.545, 1.96], [5.881, 6.931, 1.96], [5.881, 1.386, 1.96], [1.96, 6.931, 1.96], [1.96, 1.386, 1.96], [1.96, 2.772, 3.921], [1.96, 8.317, 3.921], [5.881, 2.772, 3.921], [5.881, 8.317, 3.921], [0.0, 9.703, 3.921], [0.0, 4.158, 3.921], [3.921, 9.703, 3.921], [3.921, 4.158, 3.921], [3.928, 5.574, 5.862], [3.923, -0.026, 5.905], [-0.014, 5.593, 5.866], [-0.017, -0.061, 5.912], [1.936, 1.334, 5.856], [1.966, 6.953, 5.9], [5.893, 1.36, 5.874], [5.873, 6.981, 5.922], [3.906, 4.076, 7.72], [1.901, 2.828, 7.712], [5.919, 2.786, 7.797], [7.836, 9.649, 7.912], [3.912, 9.711, 7.913], [7.829, 4.224, 7.814], [1.97, 8.288, 7.912], [5.845, 8.278, 7.98], [3.923, 0.235, 9.706], [1.958, 1.569, 9.686], [0.112, 11.169, 9.764], [3.834, 5.29, 9.734], [5.979, 1.463, 9.782], [5.754, 6.674, 9.806], [2.04, 6.896, 9.877], [0.024, 5.543, 9.865], [3.949, 4.099, 11.847], [3.531, 10.572, 11.885], [6.003, 2.655, 11.885], [0.364, 10.199, 11.923], [0.046, 4.303, 11.91], [2.816, 8.159, 11.942], [1.874, 2.483, 11.944], [0.165, 7.594, 12.019], [5.098, 7.27, 12.037], [5.838, 9.54, 12.248], [5.546, 4.756, 14.013], [1.963, 0.668, 14.028], [7.691, 2.71, 14.033], [4.827, 1.689, 14.069], [3.437, 6.76, 14.11], [2.665, 3.739, 14.102], [1.289, 8.752, 14.151], [0.544, 5.806, 14.132], [4.146, 9.734, 14.211], [6.965, 10.741, 14.207], [6.287, 7.793, 14.214], [3.151, 2.043, 15.207], [6.004, 3.053, 15.207], [0.318, 1.044, 15.242], [3.887, 5.059, 15.25], [1.002, 4.066, 15.247], [6.729, 6.065, 15.273], [2.447, 10.112, 15.299], [5.287, 11.126, 15.302], [1.75, 7.086, 15.305], [4.591, 8.073, 15.353], [7.461, 9.108, 15.368], [4.342, 3.376, 16.387], [1.485, 2.379, 16.4], [6.48, 1.396, 16.412], [7.174, 4.372, 16.401], [3.609, 0.389, 16.432], [2.204, 5.388, 16.424], [5.058, 6.374, 16.451], [0.789, 10.473, 16.469], [2.91, 8.421, 16.486], [0.073, 7.409, 16.487], [5.765, 9.446, 16.513], [3.365, 6.714, 18.731], [0.514, 5.698, 18.723], [5.506, 4.697, 18.717], [4.071, 9.783, 18.741], [1.232, 8.764, 18.742], [6.214, 7.724, 18.742], [4.799, 1.714, 18.714], [1.949, 0.718, 18.724], [6.943, 10.808, 18.736], [2.661, 3.704, 18.71], [7.65, 2.709, 18.711], [5.044, 6.395, 21.015], [2.193, 5.387, 21.015], [7.182, 4.381, 21.016], [5.759, 9.427, 21.011], [2.908, 8.416, 21.014], [0.056, 7.404, 21.013], [6.47, 1.364, 21.017], [3.62, 0.357, 21.017], [0.77, 10.437, 21.015], [4.331, 3.375, 21.016], [1.481, 2.37, 21.016], [4.583, 8.082, 22.169], [1.73, 7.073, 22.17], [6.72, 6.065, 22.171], [5.295, 11.109, 22.171], [2.444, 10.1, 22.171], [7.434, 9.091, 22.168], [6.006, 3.043, 22.173], [3.155, 2.036, 22.173], [0.304, 1.028, 22.172], [3.867, 5.057, 22.172], [1.016, 4.05, 22.172], [3.404, 6.74, 23.329], [0.553, 5.732, 23.33], [5.542, 4.724, 23.332], [4.118, 9.764, 23.329], [1.266, 8.756, 23.328], [6.256, 7.749, 23.328], [4.829, 1.7, 23.332], [1.978, 0.692, 23.331], [6.969, 10.773, 23.329], [2.69, 3.716, 23.332], [7.68, 2.708, 23.332], [5.084, 6.415, 25.618], [2.232, 5.407, 25.619], [7.222, 4.398, 25.619], [5.797, 9.439, 25.619], [2.945, 8.431, 25.618], [0.094, 7.423, 25.618], [6.509, 1.372, 25.62], [3.658, 0.364, 25.62], [0.806, 10.446, 25.62], [4.371, 3.389, 25.62], [1.519, 2.38, 25.62], [3.403, 6.742, 27.906], [0.551, 5.734, 27.906], [5.541, 4.726, 27.906], [4.116, 9.766, 27.908], [1.265, 8.758, 27.908], [6.255, 7.75, 27.907], [4.83, 1.702, 27.908], [1.977, 0.693, 27.909], [6.968, 10.775, 27.91], [2.69, 3.718, 27.906], [7.68, 2.71, 27.908], [4.581, 8.082, 29.061], [1.729, 7.074, 29.062], [6.718, 6.067, 29.06], [5.295, 11.108, 29.064], [2.443, 10.099, 29.063], [7.433, 9.09, 29.063], [6.007, 3.045, 29.063], [3.156, 2.037, 29.062], [0.304, 1.028, 29.065], [3.867, 5.06, 29.06], [1.016, 4.053, 29.062], [5.043, 6.398, 30.221], [2.193, 5.394, 30.222], [7.182, 4.388, 30.222], [5.756, 9.422, 30.222], [2.906, 8.413, 30.222], [0.053, 7.405, 30.222], [6.471, 1.365, 30.226], [3.62, 0.354, 30.222], [0.769, 10.432, 30.225], [4.331, 3.381, 30.22], [1.482, 2.374, 30.222], [3.368, 6.713, 32.521], [0.515, 5.712, 32.523], [5.503, 4.72, 32.53], [4.069, 9.746, 32.502], [1.22, 8.717, 32.504], [6.206, 7.712, 32.512], [4.777, 1.715, 32.505], [1.942, 0.707, 32.497], [6.914, 10.756, 32.492], [2.66, 3.724, 32.52], [7.652, 2.732, 32.511]]}, "structure_relaxed_in_r2scan": {"lattice_angstrom": [[7.841, 0.0, 0.0], [0.0, 11.089, 0.0], [-3.174, -2.443, 51.241]], "species": ["Ti", "Ti", "Ti", "Ti", "Ti", "Ti", "Ti", "Ti", "Ti", "Ti", "Ti", "C", "C", "C", "C", "C", "C", "C", "C", "C", "C", "C", "Ti", "Ti", "Ti", "Ti", "Ti", "Ti", "Ti", "Ti", "Ti", "Ti", "Ti", "Si", "Si", "Ge", "Si", "Si", "Si", "Ge", "Ge", "Ge", "Ti", "Ge", "Ge", "Si", "Si", "Si", "Ge", "Ge", "Si", "Si", "Si", "Si", "Ge", "Ge", "Si", "Ge", "Ge", "Si", "Si", "Si", "Si", "Ge", "Ge", "Ge", "Ge", "Si", "Si", "Si", "Si", "Ge", "Ge", "Ge", "Ge", "Si", "Si", "Si", "Si", "Ge", "Ge", "Ge", "Ge", "Si", "Si", "Si", "Si", "Ge", "Ge", "Ge", "Ge", "Si", "Si", "Si", "Si", "Ge", "Ge", "Ge", "Ge", "Si", "Si", "Si", "Si", "Ge", "Ge", "Ge", "Ge", "Si", "Si", "Si", "Si", "Ge", "Ge", "Ge", "Ge", "Ge", "Si", "Si", "Ge", "Ge", "Ge", "Si", "Si", "Si", "Ge", "Si", "Si", "Ge", "Ge", "Ge", "Si", "Ge", "Ge", "Si", "Ge", "Ge", "Si", "Si", "Ge", "Si", "Si", "Ti", "Ti", "Ti", "Ti", "Ti", "Ti", "Ti", "Ti", "Ti", "Ti", "Ti", "C", "C", "C", "C", "C", "C", "C", "C", "C", "C", "C", "Ti", "Ti", "Ti", "Ti", "Ti", "Ti", "Ti", "Ti", "Ti", "Ti", "Ti", "Al", "Al", "Al", "Al", "Al", "Al", "Al", "Al", "Al", "Al", "Al", "Ti", "Ti", "Ti", "Ti", "Ti", "Ti", "Ti", "Ti", "Ti", "Ti", "Ti", "C", "C", "C", "C", "C", "C", "C", "C", "C", "C", "C", "Ti", "Ti", "Ti", "Ti", "Ti", "Ti", "Ti", "Ti", "Ti", "Ti", "Ti", "Al", "Al", "Al", "Al", "Al", "Al", "Al", "Al", "Al", "Al", "Al", "Ti", "Ti", "Ti", "Ti", "Ti", "Ti", "Ti", "Ti", "Ti", "Ti", "Ti", "C", "C", "C", "C", "C", "C", "C", "C", "C", "C", "C", "Ti", "Ti", "Ti", "Ti", "Ti", "Ti", "Ti", "Ti", "Ti", "Ti", "Ti", "Al", "Al", "Al", "Al", "Al", "Al", "Al", "Al", "Al", "Al", "Al"], "cartesian_positions_angstrom": [[3.963, 1.797, -16.529], [1.81, 3.827, -16.513], [1.095, 0.754, -16.494], [6.791, 2.811, -16.491], [6.101, 10.853, -16.458], [4.687, 4.842, -16.451], [3.229, 9.822, -16.435], [5.388, 7.833, -16.405], [2.533, 6.85, -16.408], [0.407, 8.839, -16.405], [7.502, 5.832, -16.402], [3.502, 3.486, -15.378], [0.634, 2.446, -15.409], [5.632, 1.466, -15.347], [2.781, 0.435, -15.353], [4.91, 9.522, -15.289], [7.781, 10.529, -15.285], [1.336, 5.488, -15.272], [6.334, 4.468, -15.262], [2.059, 8.525, -15.219], [4.218, 6.51, -15.226], [7.05, 7.513, -15.211], [2.329, 2.139, -14.264], [4.434, 0.184, -14.197], [3.021, 5.11, -14.199], [0.205, 4.058, -14.176], [6.568, 9.221, -14.129], [5.137, 3.083, -14.134], [7.312, 1.15, -14.169], [0.887, 7.166, -14.085], [3.747, 8.197, -14.07], [1.614, 10.27, -14.039], [5.864, 6.14, -14.04], [2.037, 3.763, -12.245], [1.116, 1.439, -12.202], [3.969, 9.903, -11.993], [5.791, 7.998, -11.98], [6.58, 2.45, -11.983], [2.056, 8.179, -11.913], [4.333, 4.518, -11.939], [0.034, 9.653, -11.884], [7.549, 4.826, -11.833], [3.745, 1.712, -11.766], [5.942, 1.354, -9.842], [2.088, 6.983, -9.822], [3.96, 10.947, -9.794], [4.059, 5.58, -9.817], [7.788, 10.874, -9.784], [1.907, 1.193, -9.812], [5.899, 7.091, -9.74], [0.026, 5.74, -9.711], [1.943, 2.753, -7.934], [5.899, 2.758, -7.885], [1.996, 8.303, -7.821], [3.93, 4.127, -7.911], [7.845, 4.174, -7.888], [5.877, 8.354, -7.749], [3.929, 9.712, -7.745], [0.015, 9.653, -7.757], [0.021, 0.018, -5.865], [0.009, 5.526, -5.891], [3.92, 0.06, -5.849], [3.915, 5.496, -5.908], [5.87, 6.889, -5.865], [5.904, 1.405, -5.893], [1.975, 6.909, -5.875], [1.957, 1.431, -5.908], [1.96, 2.772, -3.921], [1.96, 8.317, -3.921], [5.881, 2.772, -3.921], [5.881, 8.317, -3.921], [0.0, 9.703, -3.921], [0.0, 4.158, -3.921], [3.921, 9.703, -3.921], [3.921, 4.158, -3.921], [3.921, 5.545, -1.96], [3.921, 0.0, -1.96], [0.0, 5.545, -1.96], [0.0, 0.0, -1.96], [1.96, 1.386, -1.96], [1.96, 6.931, -1.96], [5.881, 1.386, -1.96], [5.881, 6.931, -1.96], [5.881, 8.317, 0.0], [5.881, 2.772, 0.0], [1.96, 8.317, 0.0], [1.96, 2.772, 0.0], [3.921, 4.158, 0.0], [3.921, 9.703, 0.0], [0.0, 4.158, 0.0], [0.0, 9.703, 0.0], [0.0, 0.0, 1.96], [0.0, 5.545, 1.96], [3.921, 0.0, 1.96], [3.921, 5.545, 1.96], [5.881, 6.931, 1.96], [5.881, 1.386, 1.96], [1.96, 6.931, 1.96], [1.96, 1.386, 1.96], [1.96, 2.772, 3.921], [1.96, 8.317, 3.921], [5.881, 2.772, 3.921], [5.881, 8.317, 3.921], [0.0, 9.703, 3.921], [0.0, 4.158, 3.921], [3.921, 9.703, 3.921], [3.921, 4.158, 3.921], [3.933, 5.57, 5.862], [3.919, -0.041, 5.904], [-0.014, 5.586, 5.86], [-0.019, -0.062, 5.908], [1.94, 1.32, 5.852], [1.965, 6.945, 5.899], [5.877, 1.345, 5.866], [5.875, 6.977, 5.92], [3.9, 4.085, 7.723], [1.913, 2.81, 7.7], [5.897, 2.759, 7.785], [7.841, 9.647, 7.909], [3.913, 9.703, 7.92], [7.819, 4.163, 7.763], [1.971, 8.284, 7.908], [5.852, 8.272, 7.979], [3.917, 0.216, 9.723], [1.963, 1.584, 9.704], [0.121, 11.163, 9.759], [3.848, 5.301, 9.743], [5.98, 1.45, 9.785], [5.807, 6.654, 9.81], [1.987, 6.873, 9.872], [0.037, 5.438, 9.776], [3.95, 4.114, 11.856], [3.489, 10.582, 11.92], [5.982, 2.628, 11.885], [0.337, 10.239, 11.951], [0.025, 4.324, 11.916], [2.86, 8.137, 11.972], [1.863, 2.487, 11.964], [0.245, 7.636, 12.009], [5.129, 7.219, 12.064], [5.8, 9.56, 12.242], [5.55, 4.789, 14.035], [1.971, 0.693, 14.054], [7.696, 2.727, 14.049], [4.837, 1.694, 14.081], [3.446, 6.792, 14.149], [2.68, 3.762, 14.109], [1.315, 8.781, 14.165], [0.55, 5.808, 14.135], [4.148, 9.743, 14.225], [6.962, 10.758, 14.212], [6.293, 7.812, 14.246], [3.159, 2.067, 15.211], [6.011, 3.068, 15.198], [0.321, 1.062, 15.242], [3.896, 5.076, 15.258], [1.019, 4.076, 15.25], [6.741, 6.077, 15.279], [2.453, 10.128, 15.307], [5.293, 11.134, 15.313], [1.757, 7.105, 15.305], [4.599, 8.091, 15.373], [7.47, 9.129, 15.37], [4.361, 3.393, 16.391], [1.494, 2.393, 16.398], [6.484, 1.413, 16.417], [7.188, 4.383, 16.398], [3.612, 0.399, 16.429], [2.216, 5.406, 16.423], [5.066, 6.391, 16.463], [0.795, 10.49, 16.468], [2.916, 8.436, 16.497], [0.085, 7.425, 16.487], [5.775, 9.463, 16.516], [3.322, 6.718, 18.732], [0.479, 5.701, 18.72], [5.474, 4.697, 18.718], [4.036, 9.795, 18.741], [1.192, 8.768, 18.742], [6.18, 7.732, 18.742], [4.767, 1.709, 18.714], [1.917, 0.72, 18.725], [6.91, 10.812, 18.738], [2.638, 3.709, 18.708], [7.622, 2.714, 18.71], [5.052, 6.404, 21.013], [2.201, 5.397, 21.016], [7.19, 4.39, 21.015], [5.768, 9.435, 21.011], [2.915, 8.424, 21.012], [0.064, 7.414, 21.012], [6.479, 1.372, 21.016], [3.628, 0.364, 21.016], [0.778, 10.445, 21.013], [4.338, 3.383, 21.014], [1.489, 2.378, 21.014], [4.587, 8.091, 22.167], [1.735, 7.082, 22.17], [6.724, 6.074, 22.17], [5.3, 11.116, 22.169], [2.449, 10.108, 22.17], [7.438, 9.099, 22.168], [6.01, 3.051, 22.172], [3.159, 2.044, 22.173], [0.309, 1.036, 22.171], [3.872, 5.066, 22.172], [1.02, 4.058, 22.171], [3.406, 6.749, 23.327], [0.554, 5.741, 23.326], [5.543, 4.733, 23.328], [4.12, 9.773, 23.326], [1.267, 8.765, 23.326], [6.258, 7.758, 23.325], [4.831, 1.708, 23.328], [1.98, 0.701, 23.328], [6.97, 10.781, 23.326], [2.692, 3.725, 23.328], [7.682, 2.717, 23.328], [5.124, 6.422, 25.615], [2.274, 5.412, 25.616], [7.264, 4.404, 25.616], [5.839, 9.446, 25.615], [2.987, 8.437, 25.615], [0.135, 7.429, 25.615], [6.551, 1.378, 25.617], [3.7, 0.37, 25.616], [0.847, 10.452, 25.616], [4.412, 3.395, 25.617], [1.56, 2.386, 25.617], [3.404, 6.746, 27.903], [0.554, 5.738, 27.905], [5.543, 4.73, 27.904], [4.119, 9.769, 27.904], [1.266, 8.761, 27.905], [6.256, 7.753, 27.904], [4.832, 1.704, 27.905], [1.979, 0.696, 27.906], [6.97, 10.778, 27.907], [2.692, 3.722, 27.904], [7.682, 2.713, 27.905], [4.585, 8.085, 29.059], [1.732, 7.077, 29.061], [6.722, 6.07, 29.06], [5.3, 11.111, 29.064], [2.447, 10.102, 29.061], [7.436, 9.093, 29.062], [6.011, 3.047, 29.062], [3.16, 2.039, 29.061], [0.309, 1.03, 29.064], [3.871, 5.063, 29.06], [1.02, 4.056, 29.061], [5.051, 6.401, 30.218], [2.201, 5.396, 30.22], [7.19, 4.389, 30.216], [5.764, 9.423, 30.219], [2.914, 8.416, 30.216], [0.061, 7.408, 30.218], [6.48, 1.366, 30.221], [3.628, 0.355, 30.217], [0.777, 10.434, 30.22], [4.34, 3.382, 30.216], [1.49, 2.375, 30.218], [3.348, 6.715, 32.518], [0.487, 5.709, 32.519], [5.478, 4.711, 32.528], [4.026, 9.744, 32.49], [1.19, 8.714, 32.497], [6.18, 7.704, 32.505], [4.749, 1.726, 32.497], [1.906, 0.707, 32.487], [6.89, 10.756, 32.481], [2.633, 3.722, 32.516], [7.627, 2.735, 32.503]]}}, {"contact_face": "(0001)", "contact_strains_percent": [4.8, -3.8], "area_angstrom2": 65.2, "formula": "C24Al16Ge39Si40Ti51", "electron_barrier_eV": 0.42, "hole_barrier_eV": 0.62, "interface_energy_J_per_m2": -0.3, "rough_electron_barriers_at_the_semiconductors_upper_and_lower_faces_from_the_field_in_its_middle_eV": [0.51, 0.33], "k_mesh": [6, 2, 1], "largest_force_eV_per_angstrom": 0.107, "relaxation_settled": true, "thickest_mixed_layer_angstrom": 0.7, "contact_atoms": 91, "contact_atoms_over_3.6_angstrom_from_the_semiconductors": 64, "structure_from_the_learned_potential": {"lattice_angstrom": [[0.0, 5.545, 0.0], [-11.762, 0.0, 0.0], [-4.626, -2.004, 44.112]], "species": ["Ti", "Ti", "Ti", "Ti", "Ti", "Ti", "Ti", "Ti", "C", "C", "C", "C", "C", "C", "C", "C", "Ti", "Ti", "Ti", "Ti", "Ti", "Ti", "Ti", "Ti", "Si", "Ge", "Si", "Ge", "Si", "Ge", "Ti", "Ti", "Si", "Si", "Ge", "Ge", "Ge", "Si", "Si", "Ge", "Si", "Si", "Ge", "Ge", "Si", "Si", "Si", "Ge", "Ge", "Ge", "Si", "Si", "Si", "Ge", "Ge", "Ge", "Si", "Si", "Si", "Ge", "Ge", "Ge", "Si", "Si", "Si", "Ge", "Ge", "Ge", "Si", "Si", "Si", "Ge", "Ge", "Ge", "Si", "Si", "Si", "Ge", "Ge", "Ge", "Si", "Si", "Si", "Ge", "Ge", "Ge", "Ge", "Ge", "Si", "Si", "Si", "Ge", "Si", "Si", "Ge", "Ge", "Ge", "Si", "Ti", "Ge", "Ge", "Si", "Ge", "Si", "Si", "Si", "Ti", "Ti", "Ti", "Ti", "Ti", "Ti", "Ti", "Ti", "C", "C", "C", "C", "C", "C", "C", "C", "Ti", "Ti", "Ti", "Ti", "Ti", "Ti", "Ti", "Ti", "Al", "Al", "Al", "Al", "Al", "Al", "Al", "Al", "Ti", "Ti", "Ti", "Ti", "Ti", "Ti", "Ti", "Ti", "C", "C", "C", "C", "C", "C", "C", "C", "Ti", "Ti", "Ti", "Ti", "Ti", "Ti", "Ti", "Ti", "Al", "Al", "Al", "Al", "Al", "Al", "Al", "Al"], "cartesian_positions_angstrom": [[-9.631, 4.831, -16.477], [-8.137, 2.033, -16.457], [-11.135, 2.043, -16.445], [-6.667, 4.806, -16.402], [-0.832, 4.826, -16.383], [-5.199, 2.031, -16.356], [-2.288, 2.026, -16.329], [-3.735, 4.8, -16.322], [-9.64, 2.973, -15.386], [-8.146, 0.186, -15.326], [-11.098, 0.233, -15.31], [-6.708, 2.962, -15.27], [-0.808, 2.962, -15.228], [-5.219, 0.184, -15.2], [-3.755, 2.959, -15.172], [-2.251, 0.197, -15.162], [-9.59, 1.14, -14.212], [-11.062, 3.958, -14.212], [-8.252, 3.861, -14.149], [-6.701, 1.132, -14.062], [-5.309, 3.88, -14.036], [-3.737, 1.081, -14.009], [-2.244, 3.895, -14.018], [-0.734, 1.141, -14.014], [-10.257, 2.556, -12.184], [-7.052, 4.909, -12.116], [-5.106, 2.146, -12.05], [-0.539, 4.384, -11.979], [-2.535, 2.284, -11.94], [-3.863, 4.428, -11.894], [-9.726, 5.256, -11.763], [-7.77, 2.251, -11.604], [-0.012, 5.525, -9.927], [-7.832, 5.451, -9.913], [-9.822, 1.577, -9.876], [-1.979, 1.363, -9.807], [-5.848, 1.38, -9.782], [-3.912, 5.484, -9.763], [-1.946, 2.763, -7.866], [-0.012, 4.185, -7.891], [-5.87, 2.761, -7.832], [-9.813, 2.811, -7.833], [-7.816, 4.162, -7.843], [-3.912, 4.117, -7.817], [-0.002, -0.006, -5.897], [-7.842, 0.007, -5.883], [-3.911, -0.001, -5.882], [-1.949, 1.39, -5.889], [-9.807, 1.385, -5.887], [-5.877, 1.377, -5.874], [-9.802, 2.772, -3.921], [-5.881, 2.772, -3.921], [-1.96, 2.772, -3.921], [0.0, 4.158, -3.921], [-7.841, 4.158, -3.921], [-3.921, 4.158, -3.921], [-7.841, 0.0, -1.96], [-3.921, 0.0, -1.96], [0.0, 0.0, -1.96], [-9.802, 1.386, -1.96], [-5.881, 1.386, -1.96], [-1.96, 1.386, -1.96], [-5.881, 2.772, 0.0], [-1.96, 2.772, 0.0], [-9.802, 2.772, 0.0], [-7.841, 4.158, 0.0], [-3.921, 4.158, 0.0], [0.0, 4.158, 0.0], [-3.921, 0.0, 1.96], [0.0, 0.0, 1.96], [-7.841, 0.0, 1.96], [-5.881, 1.386, 1.96], [-1.96, 1.386, 1.96], [-9.802, 1.386, 1.96], [-1.96, 2.772, 3.921], [-9.802, 2.772, 3.921], [-5.881, 2.772, 3.921], [-3.921, 4.158, 3.921], [0.0, 4.158, 3.921], [-7.841, 4.158, 3.921], [-0.022, 0.011, 5.861], [-7.824, 0.01, 5.864], [-3.925, -0.022, 5.94], [-1.984, 1.394, 5.897], [-9.803, 1.359, 5.852], [-5.862, 1.398, 5.902], [0.003, 4.127, 7.778], [-7.861, 4.127, 7.783], [-9.811, 2.763, 7.776], [-1.962, 2.772, 7.875], [-5.898, 2.771, 7.888], [-3.928, 4.151, 7.952], [-11.71, 5.506, 9.709], [-7.896, 5.502, 9.718], [-9.805, 1.394, 9.715], [-1.894, 1.347, 9.798], [-5.942, 1.341, 9.816], [-3.854, 5.257, 10.136], [-3.96, 1.81, 11.715], [-11.66, 4.426, 11.808], [-8.081, 4.424, 11.818], [-9.847, 2.511, 11.841], [-5.327, 4.403, 11.973], [-1.299, 2.196, 11.984], [-6.643, 2.127, 12.002], [-2.595, 4.389, 12.035], [-9.841, 0.054, 13.908], [-8.325, 2.808, 13.954], [-1.089, 0.076, 13.964], [-11.349, 2.81, 13.958], [-6.832, 0.075, 13.973], [-3.952, 5.549, 14.122], [-5.37, 2.793, 14.132], [-2.539, 2.795, 14.138], [-9.838, 3.763, 15.079], [-11.307, 0.968, 15.084], [-8.37, 0.967, 15.087], [-6.893, 3.751, 15.176], [-1.017, 3.752, 15.182], [-5.426, 0.955, 15.248], [-2.486, 0.953, 15.253], [-3.957, 3.742, 15.307], [-9.838, 1.909, 16.239], [-11.29, 4.69, 16.258], [-8.385, 4.687, 16.258], [-0.979, 1.889, 16.324], [-6.933, 1.891, 16.324], [-5.457, 4.673, 16.386], [-2.455, 4.672, 16.389], [-3.956, 1.878, 16.414], [-6.938, 0.082, 18.599], [-5.461, 2.845, 18.621], [-9.841, 0.089, 18.566], [-8.393, 2.861, 18.574], [-0.983, 0.083, 18.601], [-11.29, 2.861, 18.576], [-3.961, 0.064, 18.632], [-2.46, 2.844, 18.622], [-6.912, 1.902, 20.874], [-5.44, 4.673, 20.873], [-9.842, 1.901, 20.871], [-8.378, 4.674, 20.873], [-1.015, 1.899, 20.875], [-11.308, 4.672, 20.873], [-3.964, 1.9, 20.871], [-2.488, 4.671, 20.874], [-8.376, 0.97, 22.019], [-6.91, 3.744, 22.018], [-11.308, 0.967, 22.017], [-9.841, 3.74, 22.017], [-2.491, 0.969, 22.016], [-1.017, 3.74, 22.017], [-5.439, 0.971, 22.016], [-3.965, 3.742, 22.015], [-6.908, 0.038, 23.163], [-5.44, 2.811, 23.159], [-9.84, 0.035, 23.165], [-8.374, 2.809, 23.166], [-1.018, 0.036, 23.16], [-11.307, 2.806, 23.161], [-3.968, 0.039, 23.158], [-2.493, 2.809, 23.16], [-6.916, 1.857, 25.464], [-5.467, 4.632, 25.441], [-9.822, 1.859, 25.459], [-8.37, 4.628, 25.47], [-1.002, 1.867, 25.417], [-11.285, 4.628, 25.435], [-3.993, 1.873, 25.418], [-2.501, 4.643, 25.408]]}, "structure_relaxed_in_r2scan": {"lattice_angstrom": [[0.0, 5.545, 0.0], [-11.762, 0.0, 0.0], [-4.532, -1.849, 43.981]], "species": ["Ti", "Ti", "Ti", "Ti", "Ti", "Ti", "Ti", "Ti", "C", "C", "C", "C", "C", "C", "C", "C", "Ti", "Ti", "Ti", "Ti", "Ti", "Ti", "Ti", "Ti", "Si", "Ge", "Si", "Ge", "Si", "Ge", "Ti", "Ti", "Si", "Si", "Ge", "Ge", "Ge", "Si", "Si", "Ge", "Si", "Si", "Ge", "Ge", "Si", "Si", "Si", "Ge", "Ge", "Ge", "Si", "Si", "Si", "Ge", "Ge", "Ge", "Si", "Si", "Si", "Ge", "Ge", "Ge", "Si", "Si", "Si", "Ge", "Ge", "Ge", "Si", "Si", "Si", "Ge", "Ge", "Ge", "Si", "Si", "Si", "Ge", "Ge", "Ge", "Si", "Si", "Si", "Ge", "Ge", "Ge", "Ge", "Ge", "Si", "Si", "Si", "Ge", "Si", "Si", "Ge", "Ge", "Ge", "Si", "Ti", "Ge", "Ge", "Si", "Ge", "Si", "Si", "Si", "Ti", "Ti", "Ti", "Ti", "Ti", "Ti", "Ti", "Ti", "C", "C", "C", "C", "C", "C", "C", "C", "Ti", "Ti", "Ti", "Ti", "Ti", "Ti", "Ti", "Ti", "Al", "Al", "Al", "Al", "Al", "Al", "Al", "Al", "Ti", "Ti", "Ti", "Ti", "Ti", "Ti", "Ti", "Ti", "C", "C", "C", "C", "C", "C", "C", "C", "Ti", "Ti", "Ti", "Ti", "Ti", "Ti", "Ti", "Ti", "Al", "Al", "Al", "Al", "Al", "Al", "Al", "Al"], "cartesian_positions_angstrom": [[-9.69, 4.675, -16.423], [-8.207, 1.878, -16.388], [-11.206, 1.893, -16.405], [-6.741, 4.654, -16.33], [-0.907, 4.67, -16.353], [-5.275, 1.877, -16.296], [-2.362, 1.887, -16.3], [-3.81, 4.64, -16.279], [-9.707, 2.813, -15.338], [-8.218, 0.028, -15.252], [-11.171, 0.07, -15.273], [-6.78, 2.802, -15.198], [-0.878, 2.811, -15.197], [-5.286, 0.037, -15.138], [-3.82, 2.82, -15.132], [-2.326, 0.058, -15.134], [-9.688, 0.958, -14.152], [-11.137, 3.783, -14.17], [-8.327, 3.685, -14.059], [-6.776, 0.96, -13.99], [-5.359, 3.727, -14.008], [-3.799, 0.954, -13.992], [-2.302, 3.767, -13.989], [-0.82, 0.986, -14.008], [-10.197, 2.517, -12.208], [-7.1, 4.716, -12.037], [-5.106, 2.054, -12.01], [-0.538, 4.424, -11.995], [-2.62, 2.204, -11.917], [-3.923, 4.364, -11.886], [-9.721, 5.125, -11.692], [-7.774, 2.006, -11.5], [-0.02, 5.509, -9.893], [-7.771, 5.367, -9.888], [-9.832, 1.608, -9.916], [-1.976, 1.342, -9.786], [-5.81, 1.327, -9.731], [-3.895, 5.438, -9.744], [-1.94, 2.761, -7.853], [-0.01, 4.197, -7.861], [-5.876, 2.756, -7.812], [-9.833, 2.804, -7.841], [-7.829, 4.147, -7.819], [-3.913, 4.102, -7.788], [-0.007, 0.005, -5.882], [-7.85, 0.009, -5.876], [-3.905, 0.002, -5.876], [-1.949, 1.396, -5.882], [-9.812, 1.39, -5.891], [-5.88, 1.367, -5.867], [-9.802, 2.772, -3.921], [-5.881, 2.772, -3.921], [-1.96, 2.772, -3.921], [0.0, 4.158, -3.921], [-7.841, 4.158, -3.921], [-3.921, 4.158, -3.921], [-7.841, 0.0, -1.96], [-3.921, 0.0, -1.96], [0.0, 0.0, -1.96], [-9.802, 1.386, -1.96], [-5.881, 1.386, -1.96], [-1.96, 1.386, -1.96], [-5.881, 2.772, 0.0], [-1.96, 2.772, 0.0], [-9.802, 2.772, 0.0], [-7.841, 4.158, 0.0], [-3.921, 4.158, 0.0], [0.0, 4.158, 0.0], [-3.921, 0.0, 1.96], [0.0, 0.0, 1.96], [-7.841, 0.0, 1.96], [-5.881, 1.386, 1.96], [-1.96, 1.386, 1.96], [-9.802, 1.386, 1.96], [-1.96, 2.772, 3.921], [-9.802, 2.772, 3.921], [-5.881, 2.772, 3.921], [-3.921, 4.158, 3.921], [0.0, 4.158, 3.921], [-7.841, 4.158, 3.921], [-0.018, 0.013, 5.853], [-7.824, 0.013, 5.856], [-3.923, -0.014, 5.934], [-1.981, 1.393, 5.892], [-9.802, 1.355, 5.838], [-5.862, 1.399, 5.898], [0.006, 4.127, 7.756], [-7.855, 4.129, 7.762], [-9.805, 2.769, 7.747], [-1.965, 2.783, 7.855], [-5.883, 2.785, 7.868], [-3.921, 4.19, 7.973], [-11.699, 5.5, 9.68], [-7.904, 5.498, 9.69], [-9.803, 1.397, 9.684], [-1.885, 1.343, 9.782], [-5.942, 1.331, 9.789], [-3.868, 5.214, 10.218], [-3.925, 2.024, 11.556], [-11.615, 4.437, 11.812], [-8.1, 4.429, 11.816], [-9.82, 2.464, 11.827], [-5.373, 4.408, 11.968], [-1.276, 2.078, 11.995], [-6.595, 2.026, 12.005], [-2.498, 4.388, 11.99], [-9.829, 0.047, 13.887], [-8.315, 2.789, 13.932], [-1.056, 0.057, 13.944], [-11.333, 2.793, 13.933], [-6.843, 0.049, 13.951], [-3.939, 5.597, 14.036], [-5.361, 2.782, 14.08], [-2.53, 2.797, 14.071], [-9.826, 3.754, 15.046], [-11.296, 0.966, 15.056], [-8.359, 0.962, 15.057], [-6.878, 3.741, 15.141], [-1.011, 3.745, 15.141], [-5.413, 0.949, 15.196], [-2.476, 0.956, 15.197], [-3.945, 3.754, 15.243], [-9.826, 1.918, 16.207], [-11.276, 4.68, 16.223], [-8.378, 4.677, 16.224], [-0.977, 1.887, 16.276], [-6.914, 1.882, 16.279], [-5.437, 4.665, 16.328], [-2.453, 4.667, 16.329], [-3.945, 1.87, 16.369], [-6.905, 0.127, 18.544], [-5.431, 2.882, 18.565], [-9.825, 0.146, 18.511], [-8.376, 2.906, 18.522], [-0.985, 0.128, 18.543], [-11.276, 2.905, 18.52], [-3.946, 0.093, 18.574], [-2.46, 2.883, 18.565], [-6.89, 1.893, 20.814], [-5.418, 4.665, 20.814], [-9.825, 1.896, 20.809], [-8.358, 4.669, 20.809], [-1.001, 1.891, 20.812], [-11.293, 4.666, 20.808], [-3.945, 1.891, 20.812], [-2.473, 4.664, 20.813], [-8.358, 0.967, 21.958], [-6.89, 3.739, 21.955], [-11.292, 0.965, 21.954], [-9.824, 3.738, 21.952], [-2.473, 0.966, 21.957], [-1.0, 3.737, 21.953], [-5.419, 0.966, 21.957], [-3.946, 3.738, 21.955], [-6.89, 0.037, 23.101], [-5.419, 2.812, 23.099], [-9.826, 0.036, 23.102], [-8.357, 2.811, 23.102], [-1.0, 0.037, 23.098], [-11.292, 2.81, 23.097], [-3.947, 0.04, 23.101], [-2.473, 2.812, 23.099], [-6.894, 1.804, 25.385], [-5.439, 4.579, 25.362], [-9.804, 1.799, 25.388], [-8.357, 4.563, 25.396], [-0.985, 1.825, 25.35], [-11.274, 4.566, 25.37], [-3.961, 1.836, 25.345], [-2.477, 4.594, 25.339]]}}], "notes_on_the_results": {"notes": ["a negative interface energy may mean that the two crystals gain by reacting, or may come from where a free chemical potential was put in its range. The barrier is that of the arrangements found, and another search could give a different one", "the search could add or remove atoms at the chemical potentials given, as if from a reservoir, and the interface energy includes what that gained; had the two crystals been their only source, with pure elements left over, the same cells would give 1.15 J/m², or less if those elements reacted in turn"]}, "run_times": ["structure search with the learned potential PET-MAD, 3 runs (170 to 273 atoms): 1,092 to 1,808 s each on 16 vCPUs (AMD EPYC).", "r²SCAN relaxation in our DFT code, 2 runs (256 to 273 atoms): 223 to 328 s each on 60 vCPUs (AMD EPYC, Intel Xeon).", "r²SCAN single point in our DFT code (256 atoms): 562 s on 60 vCPUs (AMD EPYC).", "r²SCAN single point in our DFT code (273 atoms): 173 s on 60 vCPUs (AMD EPYC).", "r²SCAN relaxation in our DFT code (170 atoms): 393 s on 16 vCPUs (AMD EPYC).", "r²SCAN single point in our DFT code (170 atoms): 196 s on 16 vCPUs (AMD EPYC)."]}